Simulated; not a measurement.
{"formula": "RhPd12Au3", "space_group": "P4/mmm", "property": "magnetocrystalline anisotropy and orbital moments", "method": {"name": "r²SCAN with spin–orbit coupling, in the projected form, by second variation, summed by tetrahedra, without the spins' canting", "program": "dft", "known_error": "On 20 ferromagnetic metals in our tests, given their measured structures and orders, it had the measured easy direction for 16 and the anisotropy constant within a factor of two for 10, but another order can reverse its sign. r²SCAN has no unique form for spins that can tilt. On 60 random magnets with small cells, in the DFT code but with smearing, older PAW data and coarser k-meshes, the spin–orbit part in its multicollinear form, which we trust less, differed from the projected form's by a median of 21%, and had the other sign for 6."}, "notes": ["The anisotropy field is 2K/M, the magnetic hardness is √(K/μ₀M²), and the bound on the energy product is for a coercivity as large as that field.", "With so heavy an element, second variation can be a third off a self-consistent result.", "The anisotropy is for 0 K, and includes the dipolar energy. We haven't tested the orbital moments against measurements.", "An element's sites are numbered as they come in the structure.", "The remaining notes are on the crystal's structure and ground state.", "The magnetic orders were compared without spin–orbit coupling, which is strong on Rh, and can change which is lowest.", "r²SCAN can give a metal moments that are too large, or that the real one lacks, and can choose the wrong order."], "values": {"anisotropy_constant_MJ_per_m3": 0.13, "anisotropy_energy_meV_per_magnetic_atom": 0.2, "easy_axis": "c", "direction_is_clear_of_the_k_point_error": true, "anisotropy_field_T": 1.4, "magnetic_hardness_parameter": 1.73, "bound_on_the_energy_product_kJ_per_m3": 11, "spin_magnetisation_T": 0.24, "orbital_moments_μB": {"spins along c": {"Rh": 0.142, "Pd1": 0.056, "Pd2": 0.03, "Pd3": 0.029, "Pd4": 0.045, "Pd5": 0.024, "Au1": 0.015, "Au2": 0.02}, "spins along a": {"Rh": 0.139, "Pd1": 0.059, "Pd2": 0.029, "Pd3": 0.037, "Pd4": 0.04, "Pd5": 0.025, "Au1": 0.014, "Au2": 0.02}}}, "structure": {"cell": {"a": 3.945, "c": 15.81}, "sites": [["Rh", "1a", 0, 0, 0], ["Pd", "1c", 0.5, 0.5, 0], ["Pd", "1d", 0.5, 0.5, 0.5], ["Pd", "2h", 0.5, 0.5, 0.2469], ["Pd", "4i", 0, 0.5, 0.1202], ["Pd", "4i", 0, 0.5, 0.3738], ["Au", "1b", 0, 0, 0.5], ["Au", "2g", 0, 0, 0.2475]], "relaxed_in": "r²SCAN", "starting_structure": "a calculated one from the Alexandria database"}, "ground_state": {"method": "r²SCAN", "program": "dft", "energy_above_hull_meV_per_atom": 16, "magnetic_order": "ferromagnetic"}, "notes_on_the_results": {"notes": ["Spin–orbit coupling is added to the collinear state by second variation. In r²SCAN the spin moments within atomic spheres are Rh 1.39, Pd1 0.49, Pd2 0.24, Pd3 0.27, Pd4 0.41, Pd5 0.22, Au2 0.03 μB. The magnetic atoms are taken to be those of Rh.", "The easy axis is c. Spins at right angles to it, along a, cost 0.205 meV per magnetic atom more, so K = 0.133 MJ/m³, to within about 0.043 from the k-points and how they are summed.", "In meV per magnetic atom, the energy along a less that along c is made of +0.292 from spin–orbit coupling in second variation with smearing, −0.071 from removing the smearing and −0.016 from the dipolar fields between the atoms (without a sample's shape). Half the change in each element's spin–orbit energy is Rh +0.087, Pd +0.286, Au −0.036. That splits what two elements cause together equally between them, and would add up to the first part if second order were exact.", "Orbital moments are means over a site's atoms, projected on orthogonalised (Löwdin) atomic orbitals, in second variation, and positive where parallel to the atom's spin.", "The dipolar part is summed over the spin density of the run without spin–orbit coupling. It leaves out each atom's field on itself, taking an atom to be all the points that lie nearest to it.", "In its projected form, r²SCAN sees the spin density only along the direction that is being tested, so a tilt of the spins away from that direction has no exchange field. Symmetry lets the spins cant when they lie along some of these directions. The projected form leaves out the energy of that canting, which can exceed the whole anisotropy, and reverse its sign.", "The finest k-mesh has 5,400 points. The directions' energies are summed on it by tetrahedra, which have no smearing but converge more slowly with the k-mesh. The density, the spin and orbital moments and the elements' shares have a Gaussian smearing of 0.1 eV. The PAW data and the cutoff, of 495 eV, are the defaults of the DFT code."]}, "run_times": {"this_property": ["r²SCAN single point (16 atoms, 200 k-points, spin-polarised): 36 s on 8 vCPUs (Intel Xeon).", "NumPy and SciPy, dipolar sum over the spin density: 8 s on 8 vCPUs (Intel Xeon).", "r²SCAN single point with force-theorem magnetic anisotropy, continued from the converged state, 2 runs (16 atoms, 200 k-points, spin-polarised): 4.9 min (1,600-point k-mesh for the non-self-consistent bands) and 10 min (5,400-point k-mesh for the non-self-consistent bands) on 8 vCPUs (Intel Xeon).", "Together these used 2.1 vCPU-hours."]}}